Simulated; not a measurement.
{"film": "amorphous In–Ga–Zn oxide (In:Ga:Zn = 2:1:2)", "defect": "a doubly ionised oxygen vacancy", "series": "Oxygen vacancies in whole cells of amorphous In–Ga–Zn oxides, from film to film", "method": "Plane-wave PAW DFT in our DFT code, at the one k-point (¼, ¼, ¼) and at the film's own fixed lattice. r²SCAN found the structures, with the middle of a smooth cutoff at 330 eV in the searches and then at 540 eV. HSE06, DD-PBE0 and HISS are single points at those structures, at 510 eV. DD-PBE0 has 1/ε∞ = 0.265 of exact exchange, by the film's calculated ε∞, and HISS is a double range-separated hybrid. An even number of electrons was relaxed without spin, and then tested for a lower magnetic state in r²SCAN, but not in the hybrids. \"HSE06, relaxed\" has each structure converged again in HSE06. The search alone was at the k-point (½, ½, ½). A site is named by the metals about its O in the perfect film. A vacancy's site is the O's place that is left over when all O are matched to those by the least movement. The vacancy was relaxed at every O, and again with each near O halfway into it. Further starts came from a learned potential, which relaxed nine hard shakes at every O, and annealed the 16 lowest sites for 16 ps at up to 900 K. The neutral vacancy was relaxed at every O and about the lowest ionised forms, with metals drawn together, but had no anneal of its own, which may raise the level. A neutral form counts only if it keeps its electrons, though one that gives them to the conduction band may lie lower. A minimum or a hop wasn't kept if its atoms that move over 0.5 Å (16 or more, for a neutral form) form a chain across the cell, and so join their own images. A glass can relax for good when it's disturbed. So at low or limiting minima the defect was undone and the film relaxed, and any gain of over 0.05 eV was added back there, and at each minimum that is nearer to that film than to the first. That test can miss a gain, so a low site may still owe some of its depth to one. It can also find a gain that a form hadn't taken, which puts that form too high. A vacancy's O was put back in its own place and in other holes, 24 of them for the lowest sites. A minimum's chain across the cell was counted from the first film. But once the search had ended, up to two refused minima of charge +2 were tested further, if they lay over 0.05 eV under the lowest and had no chain as counted from a film that had relaxed for good. Each was kept if it stayed that low after more tests for a gain, and also after allowing for its change against plain vacancies in a cell four times as large. A gain that those tests found was also added back at any kept minimum that is nearer to its film than to every earlier one. The table's energies are r²SCAN single points at 540 eV on the search's structures. An O's lowest minimum may also be one that the search for hops came upon, and the low sites were searched hardest. The cell's lowest were relaxed again at 540 eV. A linear fit of ours, of the hybrids' energies to interatomic distances, then picked any further minima of charge +2 that a hybrid might put under the lowest, and up to three of those were converged too. One was passed over if it lay in another relaxed film, or if its own or a neighbour's undoing showed a gain in r²SCAN, or by that fit one of over half its depth in a hybrid. No value is the fit's. A formation energy has the Fermi level at the same method's conduction edge, with the atoms at rest, counts O from ½O₂ and H from ½H₂, and has Kumagai and Oba's correction for a charge's images, as the mean over the cell's converged structures at that charge. The level is the Fermi level at which the lowest forms that were found at the two charges tie, wherever they lie in the cell. It's counted from that edge, so one in the gap is negative. Lengths, charges and harmonic wavenumbers are r²SCAN's. In, Ga and Zn count as bonded to O within 2.65, 2.35 and 2.5 Å, and to H within 2.45, 2.2 and 2.25. A bond to O is broken or made if it passes that by 0.15 Å on both sides.", "film's_making": "The film is modelled by 7 cubic, periodic and stoichiometric cells of 161 atoms, with no surface and no hydrogen of their own. A learned potential cooled each from a melt, at 10 K/ps from 1,900 to 700 K, at no pressure. 1 more of this film's cells was dropped for beginning to crystallise. r²SCAN relaxed the cells to zero pressure, though a cube keeps a shear stress of about 1 GPa, and aged them: it put a vacancy (neutral, and +2) or a proton at each O, or a hydride beside each metal atom, relaxed, undid that and relaxed again, and kept any form that was over 0.04 eV lower with no O–O or metal–metal bond. A wider search can still find lower ones. A sputtered or ALD film isn't made so, and its structure may differ.", "known_errors": "In six cells of different compositions, r²SCAN's search for the ionised vacancy went on with more starts at every O, about 65% more hops and a longer anneal at 1,000 K, which lowered the lowest site in two, by 0.05 and 0.15 eV (2 and 10% of the long-range barrier). None of those cells was of lowered density. A minimum that is nearer to several relaxed films than to the first takes the greatest of their gains, which may be too much. At the search's own sites every method takes r²SCAN's gain, which the lowest has in about a third of the cells. Some of a site's depth in a hybrid may be a gain of the film's that r²SCAN lacks. The remaining tests were of defects at single sites in such films. Forms in five compositions were relaxed again in cells eight times as large, in r²SCAN at the lower cutoff and with no new search. Some bare vacancies then gave their electrons to the band, and fell by 0.4 to 1.5 eV (30% of r²SCAN's gap or more), so the small cell can hold forms that a film wouldn't. They were all three neutral ones whose filled level lay within 0.3 eV of the conduction edge, three of 13 from there to 0.7, and seven of nine at +1 within 0.6, but none of 13 deeper forms. With electrons kept at the defect, 39 levels moved by 0.05 eV (root mean square; 4% of that gap), and 81 formation energies by 0.06, but 20 others, in which more than five atoms move over 0.5 Å, by 0.18 (15%). At the same structures, 16 r²SCAN levels differed in VASP by 0.04 eV, and 40 formation energies by 0.07 (root mean squares; 3 and 5% of the gap). From each method's conduction edge, 29 levels lay on average 0.57 eV higher in r²SCAN than in the RPA with G₀W₀'s edge, and 0.40 higher in HSE06 (19 and 14% of G₀W₀'s gap). DD-PBE0's and HISS's differed from the RPA's by 2 and 5% of it (root mean squares), though their gaps are 17% wider.", "lab_check": "We found no measured thermodynamic level or formation energy of this defect in an amorphous film, so those and their trends with composition are unchecked. In crystalline ZnO, each method makes the vacancy deep, with no stable +1 charge, as is observed. Its filled level's depth there was 32% (1.0 eV) less than its absorption peak's energy in HSE06, which misses our bar of 0.8 eV, and 9 to 11% less in DD-PBE0 and HISS. With no bar set, 53 neutral vacancies' filled levels in amorphous InGaZnO₄ were compared with the mean optical depths of states in two sorts of transistor, which were put down to vacancies only by comparison with DFT. On average HSE06's were 17 and 31% too shallow, DD-PBE0's 36 and 13% too deep, and HISS's within 15%. HSE06's gap of amorphous InGaZnO₄ is 21% under measured ones, and DD-PBE0's and HISS's are 8 to 9% over.", "cell": {"name": "cell 7", "atoms": "In28 Ga14 Zn28 O91", "side_Å": 12.69, "film's_density_g/cm³": 6.03, "defects_per_cm³": "5e+20"}, "table_in_r²SCAN": {"columns": "the O that was taken out and its metals; after a plain relaxation, the O whose place is vacant, the furthest move of an atom in Å and the energy; and the energy of the lowest minimum that was found with the first O's place vacant. Energies are in eV, over the table's lowest.", "rows": ["70 InZn3 70 0.9 1.88 1.48", "71 In2Ga 71 1.1 0.98 0.81", "72 InZn3 72 0.9 1.77 1.41", "73 In2Zn2 73 1.3 0.89 0.47", "74 In3 74 1.0 0.65 0.62", "75 In3Zn 75 0.7 2.64 2.52", "76 InGaZn 76 0.5 2.07 0.99", "77 In3 77 1.1 1.52 1.52", "78 In3Zn 78 0.9 0.99 0.00", "79 In2Ga2 79 1.0 1.03 1.02", "80 InGaZn2 80 1.7 0.74 0.52", "81 InGaZn2 81 1.6 0.85 0.85", "82 In2Zn2 82 0.6 1.05 0.77", "83 InZn2 83 0.5 2.13 1.84", "84 In2Ga2 119 2.4 1.01 none", "85 In3Zn 85 1.1 1.76 1.56", "86 In2GaZn 107 1.6 1.70 2.27", "87 InGaZn 87 1.1 0.48 0.48", "88 InGaZn2 88 0.7 0.98 0.70", "89 In3Zn 89 1.1 1.52 1.46", "90 In2GaZn 90 0.9 1.71 1.45", "91 InZn3 91 0.8 1.77 1.23", "92 InZn3 92 1.2 1.44 1.44", "93 In4 93 0.9 1.46 0.97", "94 InZn3 94 0.9 1.53 1.22", "95 In2Zn 95 0.7 2.46 2.23", "96 In2Zn 96 0.5 1.38 0.91", "97 In3Ga 111 1.5 0.90 1.19", "98 InGaZn2 98 1.5 0.65 0.01", "99 InGaZn2 99 0.8 1.53 1.46", "101 In2Zn 101 0.8 1.70 1.70", "102 In2Zn2 102 0.8 1.13 1.12", "103 InZn2 103 1.3 1.46 1.09", "104 In3Ga 104 1.1 0.84 0.81", "105 In2Zn 105 0.8 1.11 1.09", "106 InGaZn2 106 0.7 1.37 1.37", "107 In3Ga 107 0.6 1.36 1.32", "108 In2Zn2 108 0.5 1.46 1.22", "109 In2Ga 109 1.4 2.01 2.01", "110 In2Zn 87 2.9 0.48 none", "111 In3Ga 111 0.6 0.72 0.55", "112 Ga2Zn 112 0.5 3.57 3.57", "113 InGaZn 113 0.8 2.06 1.55", "114 Ga2Zn2 114 1.1 1.09 1.09", "115 In2Zn2 115 0.6 0.78 0.45", "116 InZn3 116 1.4 1.42 1.42", "117 GaZn3 117 0.8 2.22 2.22", "118 InGaZn 118 1.6 2.04 2.04", "119 In3Ga 119 0.6 0.40 0.40", "120 In2Ga 113 1.9 2.92 none", "121 InZn3 121 1.5 1.77 1.77", "122 InZn3 122 1.2 0.87 0.75", "123 In2Zn2 115 2.4 0.78 1.78", "124 In2Ga 124 0.9 3.62 3.62", "125 InGaZn 93 2.4 1.46 2.83", "126 In2GaZn 156 1.6 1.73 none", "127 InGaZn2 127 0.7 2.78 2.50", "128 InGaZn2 128 1.2 1.14 1.12", "129 In2Zn2 129 0.5 0.96 0.96", "130 InGa2 130 1.4 1.20 1.14", "131 In2GaZn 131 0.7 1.56 1.46", "132 GaZn3 132 1.1 1.59 1.59", "133 InGaZn2 133 0.6 2.87 2.61", "134 In2GaZn 149 1.5 1.72 2.20", "135 InGaZn 135 1.1 1.16 1.16", "136 In2Zn 136 1.0 1.41 1.41", "137 InGaZn2 137 1.4 0.66 0.66", "138 In2Zn 138 1.0 1.12 0.55", "139 In2Ga2 139 1.1 1.13 1.14", "140 InGaZn 140 1.3 0.95 0.95", "141 In2Ga 141 1.1 1.58 1.58", "142 InGaZn2 142 1.5 1.93 1.93", "143 InGaZn2 143 1.4 2.15 2.15", "144 InZn2 144 1.1 0.53 0.36", "145 Ga2Zn2 145 0.8 1.24 1.24", "146 In2GaZn 146 0.7 1.20 1.20", "147 In4 147 1.2 1.32 1.32", "148 In3Zn 148 0.8 2.43 2.01", "149 In2Ga2 149 0.7 1.67 1.67", "150 In3Zn 150 1.1 2.30 2.30", "151 In2Zn2 151 0.7 1.18 1.15", "152 InZn2 152 1.2 3.18 3.18", "153 In3Ga 153 0.7 1.46 1.21", "154 In2GaZn 154 1.0 1.87 1.87", "155 InZn2 155 1.2 1.02 0.54", "156 InGaZn 156 0.9 1.49 1.16", "157 In2GaZn 157 0.6 1.43 1.41", "158 InGa2Zn 158 1.0 2.09 1.32", "159 In2GaZn 159 0.9 1.83 1.72", "160 In2Ga 138 1.8 0.93 2.32"], "after_a_plain_relaxation": {"mean_eV": 1.51, "standard_deviation_eV": 0.67, "mean_by_metals_eV": {"In3Ga": "0.95 at 6 sites", "In2Zn2": "1.03 at 8 sites", "In2Ga2": "1.21 at 4 sites", "In2Zn": "1.38 at 7 sites", "InGaZn": "1.46 at 8 sites", "InGaZn2": "1.47 at 12 sites", "InZn3": "1.56 at 8 sites", "In2GaZn": "1.64 at 9 sites", "InZn2": "1.66 at 5 sites", "In3Zn": "1.94 at 6 sites", "In2Ga": "2.01 at 6 sites"}}}, "cell's_gap_eV": {"r²SCAN": 1.11, "HSE06": 2.23, "DD-PBE0": 3.07, "HISS": 3.14, "HSE06, relaxed": 2.27}, "lowest_at_charge_+2": [{"site": "O 78 (In3Zn)", "its_metals_in_the_perfect_film_(and_how_many_O_each_has)": "In at 2.03 Å (5 O), In at 2.13 Å (6 O), Zn at 2.17 Å (5 O), In at 2.40 Å (6 O)", "film's_change": {"furthest_move": "In by 1.43 Å", "move_over_0.5_Å": "2 In, 6 Zn and 6 O", "bonds_broken": "2 In–O, 1 Ga–O and 5 Zn–O", "bonds_made": "4 In–O and 6 Zn–O"}, "atoms_within_3.5_Å_xyz": "O -0.34 -1.97 0.93; Zn 0.39 -0.66 2.21; In 0.50 1.44 -1.77; O 1.79 1.85 -0.11; O -0.43 -0.22 -2.64; O 0.20 1.23 2.45; In 2.69 -0.53 -0.30; O 2.03 -0.07 -2.18; O 2.32 -0.70 1.77; O -2.66 0.62 1.33; O -1.27 2.58 -1.21; In -2.33 -1.82 1.12; Zn 1.26 2.70 1.61; Zn -2.99 1.64 -0.42; O 2.15 -2.73 -0.10", "formation_energy_eV": {"r²SCAN": 1.69}, "notes": ["Here or in a minimum beside it the film itself has relaxed for good, for which 0.19 eV, from the search, was added to every method's energy."]}, {"site": "O 98 (InGaZn2)", "its_metals_in_the_perfect_film_(and_how_many_O_each_has)": "Ga at 1.87 Å (4 O), Zn at 2.07 Å (4 O), Zn at 2.13 Å (5 O), In at 2.22 Å (5 O)", "film's_change": {"furthest_move": "Ga by 2.08 Å", "move_over_0.5_Å": "1 Ga, 7 Zn, 8 In and 13 O", "bonds_broken": "12 In–O, 1 Ga–O and 11 Zn–O", "bonds_made": "11 In–O, 2 Ga–O and 8 Zn–O"}, "atoms_within_3.5_Å_xyz": "Zn 0.79 1.87 0.42; O 0.62 0.72 2.03; O 0.38 2.29 -1.38; O -1.94 -1.96 -0.18; Zn -1.26 0.44 2.45; O 2.60 -0.75 -1.46; O -1.69 2.62 0.66; O 2.86 1.54 0.46; Zn -1.67 -2.42 1.60", "formation_energy_eV": {"r²SCAN": 1.7, "HSE06": 1.82, "DD-PBE0": 2.52, "HISS": 2.57, "HSE06, relaxed": 1.89}}, {"site": "O 98 (InGaZn2)", "its_metals_in_the_perfect_film_(and_how_many_O_each_has)": "Ga at 1.87 Å (4 O), Zn at 2.07 Å (4 O), Zn at 2.13 Å (5 O), In at 2.22 Å (5 O)", "film's_change": {"furthest_move": "Zn by 2.06 Å", "move_over_0.5_Å": "7 Zn, 7 In, 1 Ga and 11 O", "bonds_broken": "9 In–O and 10 Zn–O", "bonds_made": "10 In–O, 1 Ga–O and 8 Zn–O"}, "atoms_within_3.5_Å_xyz": "Zn 0.79 1.87 0.42; O 0.54 0.72 2.03; O -1.74 -1.83 -0.04; O 0.35 2.30 -1.36; Zn -1.34 0.38 2.46; O 2.50 -0.86 -1.43; O 2.84 1.49 0.46; O -1.74 2.67 0.64; Ga 2.45 -2.23 -0.21; O 0.92 -3.26 -0.70; In 2.63 0.17 2.25; In -1.01 -2.96 -1.52", "formation_energy_eV": {"r²SCAN": 1.72, "HSE06": 1.81, "DD-PBE0": 2.52, "HISS": 2.61, "HSE06, relaxed": 1.88}}], "lowest_at_charge_0,_from_216_starts": [{"site": "O 77 (In3)", "trapped_electrons": {"of_the_highest_filled_level": "In with 3 O has 22% (and gains 0.68 e), In with 5 O has 15% (and gains 0.46 e)", "closest_of_those_metals": "In–In at 2.72 Å, against 3.66 in the perfect film"}, "film's_change": {"furthest_move": "O by 1.06 Å", "move_over_0.5_Å": "2 O and 4 In", "bonds_broken": "3 In–O and 1 Zn–O", "bonds_made": "5 In–O and 1 Zn–O"}, "atoms_within_3.5_Å_xyz": "In 0.32 1.29 0.56; In -1.72 -0.49 0.22; O 1.93 -0.23 -1.63; O -1.17 -1.92 -1.40; O 2.37 0.86 0.91; O -1.07 -2.31 1.29; Zn 2.69 -1.04 -0.03; In 0.80 -1.75 -2.38; O 0.55 3.05 -0.50; Zn 0.71 -3.04 1.04; O -0.36 2.19 2.45; O -3.13 0.47 -1.11; O -0.78 -0.02 -3.33", "formation_energy_eV": {"r²SCAN": 2.43, "HSE06": 2.12, "DD-PBE0": 2.14, "HISS": 2.42, "HSE06, relaxed": 2.13}}, {"site": "O 138 (In2Zn)", "trapped_electrons": {"of_the_highest_filled_level": "In with 3 O has 24% (and gains 0.70 e), In with 4 O has 14% (and gains 0.46 e)", "closest_of_those_metals": "In–In at 2.75 Å, against 3.80 in the perfect film"}, "film's_change": {"furthest_move": "In by 0.93 Å", "move_over_0.5_Å": "2 In, 4 Zn and 4 O", "bonds_broken": "3 In–O and 4 Zn–O", "bonds_made": "3 In–O and 3 Zn–O"}, "atoms_within_3.5_Å_xyz": "In -1.20 0.52 -0.22; In 0.84 -0.87 -1.43; Zn -0.43 -0.90 2.29; O -0.87 1.80 1.51; O -2.13 -0.70 1.30; O 2.05 1.73 -0.01; O -0.84 2.39 -1.23; Zn 1.03 1.87 1.86; O 0.22 -2.59 1.53; O -2.52 0.12 -1.85; O 0.93 0.25 3.04; O 2.90 -1.13 -0.77; O 0.80 -3.02 -1.21; O -1.94 -2.74 -0.69", "formation_energy_eV": {"r²SCAN": 2.69, "HSE06": 2.34, "DD-PBE0": 2.36, "HISS": 2.63, "HSE06, relaxed": 2.34}}], "level_(+2/0)_from_the_conduction_edge_eV": {"r²SCAN": 0.37, "HSE06": 0.15, "DD-PBE0": -0.19, "HISS": -0.07, "HSE06, relaxed": 0.12}, "methods_agree_on_its_sign": false, "notes": ["The defect was undone at 70 minima of charge +2, and gains of up to 0.52 eV were added back at 86 of all 546."], "run_times": ["rough r²SCAN relaxations of a search, in our DFT code, 21 runs (160 atoms): 218 to 602 s each on 8 vCPUs (AMD EPYC, Intel Xeon).", "rough r²SCAN relaxations of a search, in our DFT code, 92 runs (160 atoms): 11 to 78 s each on one H200.", "relaxations with a learned potential, and not DFT, 2 runs (160 atoms): 70 to 90 s each on one shared H100.", "rough r²SCAN relaxations of a search, in our DFT code, 4 runs (160 to 161 atoms): 15 to 38 s each on one H100.", "anneals by molecular dynamics, and relaxations with a learned potential, and not DFT, 2 runs (160 atoms): 188 to 258 s each on one shared H100.", "r²SCAN single points at the search's sites, with the search for lower states, in our DFT code, 7 runs (160 atoms): 11 to 106 s each on one H200.", "r²SCAN relaxation and single point, in our DFT code, 10 runs (160 to 161 atoms): 12 to 22 s each on one H200.", "single points in HSE06, DD-PBE0, HISS, with the search for lower states, in our DFT code, 19 runs (160 to 161 atoms): 35 to 64 s each on one H200.", "HSE06 relaxation and single point, in our DFT code, 10 runs (160 to 161 atoms): 19 to 32 s each on one H200.", "single points in r²SCAN, HSE06, DD-PBE0, HISS, with the search for lower states, in our DFT code (161 atoms): 128 s on one H200.", "single points in HSE06, with the search for lower states, in our DFT code (161 atoms): 36 s on one H200.", "the whole cell's rough r²SCAN force constants, by finite differences, in our DFT code, 15 runs (160 atoms): 102 to 167 s each on one H200.", "r²SCAN saddle search and single point, in our DFT code, 9 runs (160 atoms): 13 to 23 s each on one H200.", "HSE06 saddle search and single point, in our DFT code, 8 runs (160 atoms): 25 to 42 s each on one H200.", "HSE06 saddle search and single point, in our DFT code, 4 runs (160 atoms): 27 to 29 s each on one H100.", "the molecule O₂ in each method, in our DFT code (2 atoms): 48 s on one H200.", "r²SCAN saddle search and single point, in our DFT code, 3 runs (160 atoms): 184 to 206 s each on 8 vCPUs (AMD EPYC).", "single points in HSE06, DD-PBE0, HISS, with the search for lower states, in our DFT code, 3 runs (160 atoms): 42 to 55 s each on one H100.", "the whole cell's rough r²SCAN force constants, by finite differences, in our DFT code, 3 runs (160 atoms): 136 to 142 s each on one H100."]}